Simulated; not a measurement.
{"formula": "LaAu4Ga4", "space_group": "P4_2/nmc", "property": "Mössbauer parameters", "of": {"nucleus": "197Au"}, "method": {"name": "r²SCAN", "program": "dft", "known_error": "Those of linear gold(I) were 11 to 38% too small, and those of square-planar gold(III) up to 1.9 mm/s off, most of all where the measured one is near zero."}, "notes": ["Spin–orbit coupling is left out, which can move the gradients at and beside Au. In our tests it moved some heavy elements' by next to nothing, and Bi's in Bi₂Se₃ by over half.", "The line was fitted to shifts from −1.47 to +2.45 mm/s, so one outside that range may be further off."], "structure": {"origin_choice": 2, "cell": {"a": 6.309, "c": 8.862}, "sites": [["La", "2a", 0.75, 0.25, 0.75], ["Au", "8g", 0.25, 0.0285, 0.5666], ["Ga", "8g", 0.25, 0.0302, 0.8584]], "relaxed_in": "r²SCAN", "starting_structure": "a calculated one from the Alexandria database"}, "values": {"sites": {"Au": {"isomer_shift_mm_per_s": null, "quadrupole_splitting_mm_per_s": -0.99, "Vzz_1e21_V_per_m2": -8.75, "asymmetry": 0.62, "Vzz_axis": "at 52° to its shortest bond (to Ga)"}}}, "ground_state": {"method": "r²SCAN", "program": "dft", "energy_above_hull_meV_per_atom": 55, "magnetic_order": "none"}, "notes_on_the_results": {"notes": ["The parameters are for atoms at rest. Velocities are for the γ ray of 77.3 keV. The splitting has the sign of eQVzz, for the ground level's tabulated quadrupole moment Q of +547 mb (Stone, IAEA, INDC(NDS)-0833, 2021).", "At Au the isomer shift comes out as +3.56 mm/s.", "At Au, a coarser mesh of k-points changes the quadrupole splitting by 0.05 mm/s.", "By Löwdin's projections in the DFT code, Au's d orbitals hold 9.58 electrons, and dxy + dx²−y² − (dxz + dyz)/2 − dz² is +0.06, with z along the axis of Vzz. These counts move charge from anions to cations, so they compare only between sites with like neighbours, and to about 0.03 electron. A positive imbalance makes Vzz more positive, but uneven p orbitals, which aren't counted, often outweigh it.", "The isomer shift is against a source in Pt, from the density at the nucleus by a straight line that is fitted to the measured shifts of 12 sites. It misses those by nearly a fifth of their range, so the shift isn't given as a value."]}, "run_times": {"this_property": ["r²SCAN single point with electric field gradients (18 atoms, 490 k-points): 1.9 min on 4 vCPUs (Intel Xeon).", "r²SCAN single point with electric field gradients on a coarser k-mesh as a check (18 atoms, 256 k-points): 88 s on 4 vCPUs (Intel Xeon).", "r²SCAN single point (18 atoms, 256 k-points): 18 s on 16 vCPUs (Intel Xeon).", "Together these used 18 vCPU-minutes."]}}